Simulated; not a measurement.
{"formula": "CaMnO2", "space_group": "Pmmn", "property": "magnetic ground state among collinear orders", "method": {"name": "r²SCAN+U (U = 1.7 eV on Mn)", "program": "dft", "known_error": "On oxides and halides with a U in our tests, it told rightly whether a magnet has a net moment or is an antiferromagnet in 158 of 184, missed measured ordered moments by 0.3 μB on average, and gave an order to 10 of 11 that really have none. Its competing phases and elements may have used any of our builds. Put on one zero, their energies agreed within 0.13 meV per atom in nine of ten, but about one magnetic run in fifty ended in another state."}, "notes": ["The moments are spins alone, and a site's is that within a sphere whose radius is about 0.4 of its atom's shortest bond.", "In our tests on oxides of divalent Mn or Ni, the gap in r²SCAN with a U was mostly too narrow, by up to 1.8 eV."], "caution": "Some of these results are doubtful; see the notes after them.", "structure": {"origin_choice": 2, "cell": {"a": 3.247, "b": 4.674, "c": 6.484}, "sites": [["Ca", "2a", 0.25, 0.25, 0.1342], ["Mn", "2a", 0.25, 0.25, 0.6211], ["O", "2b", 0.25, 0.75, 0.1346], ["O", "2b", 0.25, 0.75, 0.6089]], "relaxed_in": "r²SCAN+U (U = 1.7 eV on Mn)", "starting_structure": "a calculated one from the Materials Project"}, "values": {"magnetic_order": "antiferromagnetic", "kind_of_order_is_decided_in_this_method": true, "net_moment_μB_per_formula_unit": 0.0, "site_moments_μB": {"Mn": [4.25, -4.25]}, "list_of_orders": [{"order": "the ground state's order (spins opposed in 2/3 of the Mn–Mn pairs at 3.26 Å, all at 4.68 Å, all at 6.48 Å and none at 6.52 Å)", "energy_meV_per_magnetic_atom": -21}, {"order": "spins opposed in 2/3 of the Mn–Mn pairs at 3.26 Å, all at 4.68 Å, none at 6.48 Å and none at 6.52 Å", "energy_meV_per_magnetic_atom": -21}, {"order": "spins opposed in 1/3 of the Mn–Mn pairs at 3.26 Å, all at 4.68 Å, all at 6.48 Å and none at 6.52 Å", "energy_meV_per_magnetic_atom": -18.2}, {"order": "spins opposed in 1/3 of the Mn–Mn pairs at 3.26 Å, all at 4.68 Å, none at 6.48 Å and none at 6.52 Å", "energy_meV_per_magnetic_atom": -17.9}, {"order": "parallel spins", "energy_meV_per_magnetic_atom": 0}]}, "ground_state": {"method": "r²SCAN+U", "program": "dft", "energy_above_hull_meV_per_atom": 19}, "notes_on_the_results": {"notes": ["By their coarse meshes of k-points, the list's energies can be several meV off.", "Spins are opposed in 2/3 of the Mn–Mn pairs at 3.25 Å and in all at 4.67 Å. The spins form alternating (111) layers, 2.5 Å apart. The pairs that O bridges at over 140° are Mn–O–Mn at 4.67 Å (176°), all opposed.", "This is the lowest state found from ten collinear starts. The list's distances and energies, per Mn, are from rougher runs with fewer k-points, on the structure relaxed from parallel spins. With the two compared states relaxed and with the full k-points, this state lies 22 meV per Mn below parallel spins. The list leaves out further states, from −10.5 up."]}}